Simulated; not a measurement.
{"formula": "NaErO2", "space_group": "R-3m", "property": "effective masses", "method": {"name": "r²SCAN without spin–orbit coupling or phonons, as the bare bands' conductivity masses, averaged over each edge's carriers at 300 K", "program": "Our DFT code and BoltzTraP2 26.3.1", "known_error": "We have no test with 4f electrons in the core, and in our tests against HSE06 with spin–orbit coupling, r²SCAN's mean masses were 8% off for the electrons of 12 semiconductors and 13% off for the holes of nine, which were mostly too light."}, "notes": ["A carrier's mass is the harmonic mean over directions.", "The distance to the next band is the least at one k-point, among the states within 0.1 eV of the edge.", "Real 4f levels, which are left out, can lie within the gap, and then take the place of a band edge.", "The remaining notes are on the crystal's structure and ground state.", "A real form can lie above another if it is made at high pressure or temperature. DFT can also misrank two forms, as r²SCAN puts rutile above anatase, and hcp Co above bcc.", "Er is calculated as trivalent, with its 4f electrons held in the core, so their moment and levels are left out. Its PAW file is pslibrary's, regenerated with an added f projector that was set by agreement with VASP.", "The gap in r²SCAN is usually too narrow, but the 4f levels that are left out, above all Pr's and Tb's, can really lie inside a wide gap, and make the real one narrower still."], "caution": "The crystal's structure or ground state is in some doubt; see the notes after the results.", "values": {"electron_mass_mₑ": 0.42, "electron_masses_by_direction_mₑ": {"in the ab plane": 0.4, "along c": 0.44}, "electron_density_of_states_mass_mₑ": 0.41, "effective_density_of_conduction_states_at_300_K_per_cm3": 6.6e+18, "conduction_bottom_at": "Γ", "distance_to_the_next_conduction_band_eV": 2.17, "hole_mass_mₑ": 2.7, "hole_masses_by_direction_mₑ": {"in the ab plane": 2.3, "along c": 4.3}, "hole_density_of_states_mass_mₑ": 7.4, "effective_density_of_valence_states_at_300_K_per_cm3": 5e+20, "valence_top_at": "Γ", "distance_to_the_next_valence_band_eV": 0.0}, "structure": {"cell": {"a": 3.356, "c": 16.444}, "sites": [["Na", "3a", 0, 0, 0], ["Er", "3b", 0, 0, 0.5], ["O", "6c", 0, 0, 0.2371]], "relaxed_in": "r²SCAN", "starting_structure": "a measured one from the Crystallography Open Database"}, "ground_state": {"method": "r²SCAN", "program": "our DFT code", "energy_above_hull_meV_per_atom": 6, "magnetic_order_without_4f_moments": "none"}, "notes_on_the_results": {"notes": ["Two bands meet at the valence top.", "The remaining notes are on the crystal's structure and ground state.", "The crystal lies 6 meV per atom above another structure of this formula, a measured one (COD 1533712) in space group C2/c."]}, "run_times": {"this_property": ["Our DFT code, r²SCAN single point with band energies, 5 runs (4 atoms, 196 k-points): from 5 s (bands at 98 k-points) to 8 s (bands at 320 k-points) on 4 vCPUs (AMD EPYC), summing to 33 s.", "BoltzTraP2, band interpolation and Boltzmann transport (4 atoms, 4 bands, 606 irreducible k-points): 12 s on 4 vCPUs (AMD EPYC).", "Together these used 3.0 vCPU-minutes."]}}